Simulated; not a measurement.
{"formula": "DyZn5Al3", "space_group": "I4/mmm", "property": "orbital make-up of the electronic states", "method": {"name": "r²SCAN, with Löwdin's projections of the states", "program": "our DFT code", "known_error": "In our tests on 61 crystals, our DFT code and VASP agreed within 0.05 eV on a centre and 1 point on a share nine times in ten, but another choice of orbitals often changes a share by 10 to 60% of itself, and typically moves a centre by 0.1 eV, or by 0.3 for an early metal's d and 0.7 for a metal's p."}, "notes": ["Our DFT code projects the states on free atoms' orbitals, made orthogonal by Löwdin's method, and our own script averages over energy, so counts and shares are approximate.", "A shell's centre is the mean energy of the middle 80% of its filled states, over all its element's atoms, and its marks are the means around their 10% and 90% points. Its count includes its share of the bonds, so a formally empty shell has one too.", "In our tests against measurement (in arXiv:1505.05245 and arXiv:2007.11150), r²SCAN put the d states of Zn and Cd 1.6 to 3.2 eV too high.", "Energies are from the Fermi level, and states are counted down to −17 eV. A shell may have gaps between its marks, so its centre is a mean and needn't be a level. Weight in a distant band can pull a mark far out, and the centre too.", "Densities of states are of both spins, and are converged to about 5%, except beside narrow peaks and in dips. Those at the Fermi level are averaged over about 0.1 eV, so beside a steep edge they take in its tail.", "The d shell of Dy is wide enough to take in part of the neighbours' states, so its weight in the filled states and at the Fermi level can be too high.", "The remaining notes are on the crystal's structure and ground state.", "Dy is calculated as trivalent, with its 4f electrons held in the core, so their moment and levels are left out. Its PAW file is pslibrary's, regenerated with an added f projector that was set by agreement with VASP."], "caution": "Some of these results are doubtful; see the notes after them.", "values": {"filled_shells": {"Dy 5d": {"electrons_per_atom": 3.0, "centre_eV": -2.66, "lower_mark_eV": -6.9, "upper_mark_eV": -0.6}, "Zn 3d": {"electrons_per_atom": 9.9, "centre_eV": -8.01, "lower_mark_eV": -8.5, "upper_mark_eV": -7.4}, "Al 3p": {"electrons_per_atom": 2.7, "centre_eV": -4.05, "lower_mark_eV": -8.5, "upper_mark_eV": -1.1}}, "states_at_the_fermi_level_per_eV_per_atom": 0.21, "mean_states_per_eV_per_atom_in_ranges_from_the_fermi_level": {"−1.5 to 0 eV": 0.27, "−0.3 to 0 eV": 0.2, "0 to 0.3 eV": 0.24, "0 to 1.5 eV": 0.34}, "shares_at_the_fermi_level_percent": {"Al 3p": 27, "Dy 5d": 23, "Zn 3d": 2, "the rest": 48}, "states_at_the_fermi_level_per_eV_per_atom_of_its_element": {"Dy 5d": 0.43, "Zn 3d": 0.007, "Al 3p": 0.17}}, "structure": {"cell": {"a": 8.483, "c": 16.402}, "sites": [["Dy", "4c", 0, 0.5, 0], ["Dy", "4e", 0, 0, 0.2198], ["Zn", "8h", 0.3474, 0.3474, 0], ["Zn", "16m", 0.1631, 0.1631, 0.0791], ["Zn", "16n", 0, 0.3491, 0.1733], ["Al", "8f", 0.25, 0.25, 0.25], ["Al", "16n", 0, 0.2327, 0.3618]], "relaxed_in": "r²SCAN", "starting_structure": "a calculated one from the Open Quantum Materials Database"}, "ground_state": {"method": "r²SCAN", "program": "our DFT code", "energy_above_hull_meV_per_atom": 14, "magnetic_order_without_4f_moments": "none"}, "notes_on_the_results": {"notes": ["Within 1.5 eV of the Fermi level the density of states, per eV and atom and averaged over about 0.1 eV, is highest (0.45) at +1.20 eV. Within 1.5 eV of the Fermi level it is lowest (0.18) at −0.25 eV.", "The rest of the states lies in shells that aren't named, such as most elements' outer s, or in no orbital, as between the atoms. At the Fermi level it is so large that the named shells are a poor description. Most metals' empty p shells aren't projected on, so their neighbours' counts and shares take in part of that weight."]}, "run_times": {"this_property": ["Our DFT code, r²SCAN single point with density of states (36 atoms, 5×5×5 k-mesh, 9×9×9 k-mesh for the density of states): 84 s on 16 vCPUs (AMD EPYC)."]}}